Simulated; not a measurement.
{"formula": "TlAgBeF4", "space_group": "P2_1/m", "property": "Bader charges", "method": {"name": "r²SCAN, with Bader's analysis of the density", "program": "our DFT code", "known_error": "In our tests on over 100 crystals, our DFT code's and VASP's mean charges of an element differed by 0.01 e in the median, and by about 0.3 e at most, in perchlorates, where our DFT code's match a calculation with all the electrons."}, "notes": ["A Bader charge is not an oxidation state: in a salt it's usually smaller, and in an alloy it also counts how the atoms share the space.", "Our own script averages the atoms' charges, and gives any maximum of the density on a bond between two like atoms of a non-metal or metalloid to those atoms.", "The values leave out spin–orbit coupling.", "The remaining notes are on the crystal's structure and ground state.", "r²SCAN puts Cu's and Ag's filled d levels too high, so such a compound's gap is typically 1 to 2 eV too narrow, and can close."], "structure": {"cell": {"a": 5.026, "b": 5.463, "c": 7.399, "beta": 98.52}, "sites": [["Tl", "2e", 0.2009, 0.25, 0.1125], ["Ag", "2e", 0.8602, 0.25, 0.4396], ["Be", "2e", 0.4486, 0.25, 0.7111], ["F", "2e", 0.3392, 0.25, 0.5031], ["F", "2e", 0.7605, 0.25, 0.7394], ["F", "4f", 0.3472, 0.0178, 0.8009]], "relaxed_in": "r²SCAN", "starting_structure": "a calculated one from the Alexandria database"}, "values": {"mean_charges_e": {"Tl": 0.89, "Ag": 0.76, "Be": 1.78, "F": -0.86}, "mean_basin_volumes_Å3": {"Tl": 25.9, "Ag": 18.2, "Be": 1.3, "F": 13.8}}, "ground_state": {"method": "r²SCAN", "program": "our DFT code", "energy_above_hull_meV_per_atom": 0, "magnetic_order": "none"}, "run_times": {"this_property": ["Our DFT code, r²SCAN single point with Bader charges (14 atoms, 192 k-points): 38 s on 4 vCPUs (Intel Xeon)."]}}